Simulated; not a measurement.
{"formula": "K2TiF5", "space_group": "Pnma", "property": "a calculation that gave no result", "of": {"calculation": "magnetocrystalline anisotropy", "settings": {"functional": "r2SCAN", "self-consistent": false}}, "method": {"name": "magnetocrystalline anisotropy, for the crystal as relaxed in r²SCAN+U (U = 1.4 eV on Ti)", "program": "dft"}, "notes": ["The remaining notes are on the crystal's structure and ground state.", "In our tests on five chlorides and bromides, the gap in r²SCAN with a U was up to 1.5 eV too narrow. We have tested no fluoride, whose gap may be several eV too narrow.", "r²SCAN+U can choose the wrong magnetic order, or give one to a crystal that really has none.", "A U can give moments to a compound with one d electron that really has none, as it does the metal SrVO₃, and VO₂, whose ions really pair."], "caution": "The crystal's structure or ground state is in some doubt; see the notes after the results.", "structure": {"cell": {"a": 5.969, "b": 7.561, "c": 10.755}, "sites": [["K", "4c", 0.0146, 0.25, 0.3598], ["K", "4c", 0.418, 0.25, 0.7963], ["Ti", "4a", 0, 0, 0], ["F", "4c", 0.1253, 0.25, 0.9893], ["F", "8d", 0.1239, 0.5285, 0.8283], ["F", "8d", 0.2175, 0.0668, 0.5692]], "relaxed_in": "r²SCAN+U (U = 1.4 eV on Ti)", "starting_structure": "a calculated one from the Materials Project"}, "ground_state": {"method": "r²SCAN+U", "program": "dft", "energy_above_hull_meV_per_atom": 10, "magnetic_order": "ferromagnetic", "kind_of_order_is_decided_in_this_method": false}, "notes_on_the_results": {"notes": ["The anisotropy is not settled, since the spins' response to spin–orbit coupling could not be solved in second variation. Self-consistent runs, which don't need that response, weren't made.", "The remaining notes are on the crystal's structure and ground state.", "The magnetic order is undecided, since the lowest states are too close to rank with confidence."]}, "run_times": {"this_calculation": ["r²SCAN single point with force-theorem magnetic anisotropy, stopped by an error (32 atoms, 24 k-points, spin-polarised): 54 s on 16 vCPUs (AMD EPYC).", "r²SCAN single point (32 atoms, 24 k-points, spin-polarised): 81 s on 4 vCPUs (AMD EPYC).", "r²SCAN single point (32 atoms, 32 k-points, spin-polarised): 33 s on 16 vCPUs (AMD EPYC).", "pymatgen, Ewald sums of magnetic dipoles: 1 s on 4 vCPUs (AMD EPYC).", "Together these used 29 vCPU-minutes."]}}